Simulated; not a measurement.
{"formula": "MgGeN2", "space_group": "Cm", "property": "point defect", "of": {"defect": "interstitial H"}, "method": {"name": "HSE06 supercell at one k-point, with the atoms held where r²SCAN left them after a search in PBEsol, and corrected for its size", "program": "VASP 6.6.1, with our DFT code for the band gap and the permittivities, and pydefect 0.10.1 for the correction", "known_error": "Hydrogen's levels were 0.09 eV from measured ones on average in eight semiconductors."}, "notes": ["Charges from +1 to −1 were calculated, in a supercell of 80 atoms whose images lie 10.5 Å apart. There, at one mean-value k-point, away from Γ, VASP relaxed eleven defect structures with PBEsol, and then, with r²SCAN, the best at each charge that the defect held. A relaxation stops, often at its first step in the second functional, once it is predicted to gain under 4 meV more in the first or 8 meV in the second, and that gain is counted. One that runs out of steps may have up to 50 meV left. The size correction (after Kumagai and Oba) uses a static permittivity of 7.8 to 10.1 by axis.", "Only its likeliest places were calculated, so a lower one may have been missed. Only the nearest neighbours are listed, so longer bonds may be left out.", "The remaining notes are on the crystal's structure and ground state.", "The gap in r²SCAN is typically 20 to 30% too narrow, by our tests."], "caution": "Some of these results are doubtful; see the notes after them.", "values": {"host_band_gap_eV": 2.76, "stable_charges": [1, -1], "transition_levels": [{"charges": "+1/-1", "above_valence_band_eV": 2.48, "below_conduction_band_eV": 0.28}]}, "structure": {"cell": {"a": 10.547, "b": 3.149, "c": 5.738, "beta": 98.56}, "sites": [["Mg", "2a", 0, 0, 0], ["Mg", "2a", 0.2491, 0, 0.7536], ["Ge", "2a", 0.4955, 0, 0.5144], ["Ge", "2a", 0.7463, 0, 0.2661], ["N", "2a", 0.2004, 0, 0.0944], ["N", "2a", 0.4428, 0, 0.7956], ["N", "2a", 0.6728, 0, 0.5405], ["N", "2a", 0.9296, 0, 0.3325]], "relaxed_in": "r²SCAN", "starting_structure": "a calculated one from the Alexandria database"}, "ground_state": {"method": "r²SCAN", "program": "our DFT code", "energy_above_hull_meV_per_atom": 99, "magnetic_order": "none"}, "notes_on_the_results": {"notes": ["VASP then ran HSE06 on three of the defect's structures and on the perfect cell, with the atoms held. Those are the states that were stable in r²SCAN or might become so, and the hybrid hasn't tested any other charge. The valence-band top is the perfect cell's highest level, moved by r²SCAN's step from its k-point to the true top, and the gap of 2.8 eV is HSE06's by our DFT code.", "As the Fermi level rises through the gap, the defect's charge goes from +1 to −1. (+1/−1) lies 2.48 eV above the valence-band top and 0.28 eV below the conduction-band bottom. It takes more than one electron at once (negative U), and there the charge 0 lies 0.24 eV higher by a hydrogen-like estimate.", "Counting from the valence-band top, the study from r²SCAN's energies, in the same gap, has (+1/−1) at 2.40 eV.", "At a charge of +1, it has 1 N at 1.04 Å. At a charge of −1, it has 1 Ge at 1.74 Å and 3 Mg at 1.90 to 1.95 Å.", "HSE06 often makes so wide a gap too narrow, by a few tenths of an eV or, in the widest, by over 2 eV, so levels may lie further from one edge or both than is given, and one just inside the true gap may be missed.", "The remaining notes are on the crystal's structure and ground state.", "The crystal lies 99 meV per atom above another structure of this formula, one from the Materials Project in space group Pna2_1."]}, "run_times": {"this_property": ["Our DFT code, r²SCAN single point (8 atoms, 96 k-points): 9 s on 4 vCPUs (Intel Xeon).", "Our DFT code, HSE06 single point with band energies (8 atoms, 96 k-points, bands at 2 k-points): 14 min on 16 vCPUs (Intel Xeon).", "Our DFT code, r²SCAN single point with band energies (8 atoms, 225 k-points, bands at 4 k-points): 12 s on 4 vCPUs (Intel Xeon).", "Our DFT code, r²SCAN DFPT Γ-point phonons, permittivity and Born charges with their ground state (8 atoms, 160 k-points, further k-points of its own for the field's response): 42 s on 16 vCPUs (Intel Xeon).", "pydefect, finite-size charge corrections, 16 runs: 2 to 3 s each on 4 vCPUs (AMD EPYC), summing to 33 s.", "Its runs, timed or not, include those on the perfect crystal, and the semilocal search for the defect's structures."]}}